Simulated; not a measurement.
{"formula": "CaZnTeO5", "space_group": "C2/c", "property": "orbital make-up of the electronic states", "method": {"name": "r²SCAN, with Löwdin's projections of the states", "program": "our DFT code", "known_error": "In our tests on 61 crystals, our DFT code and VASP agreed within 0.05 eV on a centre and 1 point on a share nine times in ten, but another choice of orbitals often changes a share by 10 to 60% of itself, and typically moves a centre by 0.1 eV, or by 0.3 for an early metal's d and 0.7 for a metal's p."}, "notes": ["Our DFT code projects the states on free atoms' orbitals, made orthogonal by Löwdin's method, and our own script averages over energy, so counts and shares are approximate.", "A shell's centre is the mean energy of the middle 80% of its filled states, over all its element's atoms, and its marks are the means around their 10% and 90% points. Its count includes its share of the bonds, so a formally empty shell has one too.", "What a shell has below the lowest energy that is counted, as in the 2s bands of N, O and F, is left out, so its count can be short.", "In our tests against measurement (in arXiv:1505.05245 and arXiv:2007.11150), r²SCAN put the d states of Zn and Cd 1.6 to 3.2 eV too high.", "Energies are from the valence-band top, and states are counted down to −12 eV, or −17 for Zn 3d and Te 5s. A shell may have gaps between its marks, so its centre is a mean and needn't be a level. Weight in a distant band can pull a mark far out, and the centre too.", "The shares of the highest filled and the lowest empty state are means over any states that are degenerate with them. Those within 0.3 eV can differ, since a flatter band nearby can outweigh that state.", "The empty d shell of Ca is projected on for the shares, and not for the counts.", "The d shell of Ca is wide enough to take in part of the neighbours' states, so its weight in the filled states can be too high.", "These states are calculated without spin–orbit coupling, which would split Te 5p.", "The remaining notes are on the crystal's structure and ground state.", "The gap in r²SCAN is typically 20 to 30% too narrow, by our tests."], "caution": "Some of these results are doubtful; see the notes after them.", "structure": {"cell": {"a": 6.67, "b": 9.223, "c": 7.409, "beta": 114.56}, "sites": [["Ca", "4e", 0, 0.3312, 0.25], ["Zn", "4e", 0, 0.6903, 0.25], ["Te", "4a", 0, 0, 0], ["O", "4e", 0, 0.0707, 0.25], ["O", "8f", 0.0972, 0.1944, 0.5866], ["O", "8f", 0.1986, 0.4544, 0.9193]], "relaxed_in": "r²SCAN", "starting_structure": "a calculated one from the Alexandria database"}, "values": {"filled_shells": {"Zn 3d": {"electrons_per_atom": 9.9, "centre_eV": -3.94, "lower_mark_eV": -5.2, "upper_mark_eV": -1.4}, "Te 5s": {"electrons_per_atom": 0.7, "centre_eV": -9.61, "lower_mark_eV": -10.5, "upper_mark_eV": -6.0}, "Te 5p": {"electrons_per_atom": 1.2, "centre_eV": -5.48, "lower_mark_eV": -7.6, "upper_mark_eV": -2.9}, "O 2p": {"electrons_per_atom": 5.2, "centre_eV": -2.4, "lower_mark_eV": -5.9, "upper_mark_eV": -0.5}}, "shares_within_0.3_eV_of_the_valence_band_top_percent": {"O 2p": 87, "Zn 3d": 10, "Ca 3d": 1, "the rest": 2}, "shares_within_0.3_eV_of_the_conduction_band_bottom_percent": {"O 2p": 31, "Te 5s": 23, "Ca 3d": 1, "the rest": 45}, "shares_of_the_highest_filled_state_percent": {"O 2p": 91, "Zn 3d": 7, "Ca 3d": 1, "the rest": 1}, "shares_of_the_lowest_empty_state_percent": {"O 2p": 28, "Te 5s": 22, "Ca 3d": 1, "the rest": 49}}, "ground_state": {"method": "r²SCAN", "program": "our DFT code", "energy_above_hull_meV_per_atom": 22, "magnetic_order": "none"}, "notes_on_the_results": {"notes": ["The rest of the states lies in shells that aren't named, such as most elements' outer s, or in no orbital, as between the atoms. At the conduction-band bottom it is so large that the named shells are a poor description. Most metals' empty p shells aren't projected on, so their neighbours' counts and shares take in part of that weight."]}, "run_times": {"this_property": ["Our DFT code, r²SCAN single point with density of states, 2 runs (16 atoms, 100 k-points, 1,089-point k-mesh for the density of states): 31 to 36 s each on 16 vCPUs (AMD EPYC).", "Of these, the runs added for the analysis of the shells (methods run: r²SCAN) used 8.3 vCPU-minutes.", "Of these, the runs added for the analysis of the band edges (methods run: r²SCAN) used 9.6 vCPU-minutes.", "A calculation may also rest on runs that weren't added for it."]}}